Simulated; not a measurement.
{"material": "β-Al₀.₅Ga₁.₅O₃/β-Al₁.₂₅Ga₀.₇₅O₃ on β-Al₀.₂₅Ga₁.₇₅O₃(010)", "family": "junctions of β-Ga₂O₃'s alloys", "design": {"substrate": "beta-Al0.25Ga1.75O3", "face": "010", "first": "beta-Al0.5Ga1.5O3", "second": "beta-Al1.25Ga0.75O3"}, "junction": "β-Al₀.₅Ga₁.₅O₃/β-Al₁.₂₅Ga₀.₇₅O₃ on β-Al₀.₂₅Ga₁.₇₅O₃(010)", "structure": "β-gallia", "substrate": "β-Al₀.₂₅Ga₁.₇₅O₃", "face": "(010)", "method": {"program": "dft", "version": "0.2.0 for most permittivities and relaxations of superlattices", "settings": "PAW at 520 eV. Each layer is relaxed in r²SCAN as a strained bulk crystal. Its band edges are those of a dielectric-dependent hybrid, which is PBE0 with its share of exact exchange set once to the inverse of the layer's electronic permittivity in r²SCAN. r²SCAN adds the shifts from a finer k-mesh and from spin–orbit coupling. The potentials at the atoms of an r²SCAN superlattice line up the two layers, whose middles are held while the interfaces relax, and the barriers are the mean of its two interfaces'."}, "check_against_measurements": {"summary": "The barrier for electrons was compared with 10 measured junctions of β-(Al,Ga)₂O₃ on β-Ga₂O₃ (Bhuiyan et al., 2020, 2021 and 2023; Wakabayashi et al., 2018), each a valence offset from photoemission plus measured gaps, with up to 52% Al, which was rounded to eighths. Its mean error was 0.07 eV in a value and 0.12 eV in a change between two junctions, but nine of the ten come from one laboratory and are uncertain by 0.15 to 0.2 eV, and four are on (100), which isn't offered here since its calculated value depends by up to 0.2 eV on where the alloy's cell is cut. The barrier for holes, on which the type of alignment rests, failed its check, and the face's effect, alloys with In or more Al, other substrates and the gaps are unchecked.", "properties": {"barrier for electrons": {"bar": "met", "least_change_taken_as_resolved": "0.2 eV"}}, "failed": {"barrier for holes": "an error in a change of 0.133 eV, against a bar of 0.06 and 0.125 for predicting no change"}}, "warnings": "An alloy is one small ordered cell, the interfaces are undoped, and the atoms don't vibrate. Whether a layer could be grown, or would relax its strain, separate or take another structure, is untested.", "definitions": "The barrier for electrons is the second layer's conduction edge less the first's, and that for holes is the first's valence edge less the second's. Of the four methods, the last is the result, and the only one that the check against measurements speaks of. The substrate only sets the lattice in the plane. Strain is positive under tension, against a lattice that in an alloy is interpolated linearly between calculated ones.", "barriers_from_the_first_layer_into_the_second_eV": {"r²SCAN": {"electrons": 0.743, "holes": -0.099}, "HSE06": {"electrons": 0.709, "holes": -0.06}, "dielectric-dependent hybrid": {"electrons": 0.81, "holes": 0.126}, "that hybrid with spin–orbit coupling": {"electrons": 0.81, "holes": 0.126}}, "calculated_alignment": "straddling (type I)", "layers": [{"material": "β-Al₀.₅Ga₁.₅O₃", "is_an_ordered_model_of_an_alloy": true, "strains_along_the_cell_vectors_in_the_plane_percent": [0.42, 0.46], "principal_strains_in_the_plane_percent": [0.41, 0.48], "strain_along_the_growth_percent": -0.6, "mean_bonds_A": {"Al–O": 1.942, "Ga–O": 1.991, "Ga–O in tetrahedra": 1.845}, "electronic_permittivity_r2scan": 3.56, "share_of_exact_exchange": 0.281, "orbitals_of_the_edges_r2scan": {"valence": {"O 2p": 0.984, "Ga 4p": 0.006, "Ga 3d": 0.006}, "conduction": {"O 2s": 0.305, "O 2p": 0.046, "Al 3s": 0.074, "Ga 4s": 0.559, "Ga 4p": 0.014}}, "gap_eV": {"r²SCAN": 3.337, "HSE06": 4.467, "dielectric-dependent hybrid": 5.512, "that hybrid with spin–orbit coupling": 5.513}, "structure_before_relaxing_A": {"symbols": ["O", "O", "O", "O", "O", "O", "O", "O", "O", "O", "O", "O", "Al", "Al", "Ga", "Ga", "Ga", "Ga", "Ga", "Ga"], "cell": [[5.785, 0.0, 0.0], [-2.9179, 11.843862, 0.0], [0.0, 0.0, 2.998993]], "positions": [[0.154896, 1.954237, 0.0], [2.752158, 2.048988, 0.0], [0.039466, 5.874555, 0.0], [2.827633, 5.969306, 0.0], [0.114941, 9.794874, 0.0], [2.712203, 9.889625, 0.0], [4.286583, 0.047375, 1.499496], [1.573892, 3.872943, 1.499496], [4.171153, 3.967694, 1.499496], [-1.304054, 7.876168, 1.499496], [1.293208, 7.970919, 1.499496], [-1.419484, 11.796486, 1.499496], [2.976424, 4.026913, 0.0], [-0.109324, 7.816949, 0.0], [1.349626, 1.895018, 1.499496], [1.517474, 9.948844, 1.499496], [4.336464, 1.065948, 0.0], [-1.469364, 10.777914, 0.0], [-0.010414, 4.855983, 1.499496], [2.877514, 6.987878, 1.499496]]}, "structure_after_relaxing_A": {"symbols": ["O", "O", "O", "O", "O", "O", "O", "O", "O", "O", "O", "O", "Al", "Al", "Ga", "Ga", "Ga", "Ga", "Ga", "Ga"], "cell": [[5.785, 0.0, 0.0], [-2.9179, 11.843862, 0.0], [0.0, 0.0, 2.989032]], "positions": [[0.152193, 1.979508, 0.0], [2.778558, 2.12522, 0.0], [0.030996, 5.92335, 0.0], [2.836104, 5.920512, 0.0], [0.088542, 9.718642, 0.0], [2.714907, 9.864354, 0.0], [4.281915, 0.030832, 1.494516], [1.605252, 3.912021, 1.494516], [4.128713, 4.018501, 1.494516], [-1.261614, 7.825361, 1.494516], [1.261847, 7.931841, 1.494516], [-1.414815, 11.81303, 1.494516], [2.965813, 4.067209, 0.0], [-0.098713, 7.776653, 0.0], [1.376151, 1.913917, 1.494516], [1.490949, 9.929945, 1.494516], [4.333985, 1.092987, 0.0], [-1.466885, 10.750875, 0.0], [-0.019395, 4.859191, 1.494516], [2.886494, 6.98467, 1.494516]]}}, {"material": "β-Al₁.₂₅Ga₀.₇₅O₃", "is_an_ordered_model_of_an_alloy": true, "strains_along_the_cell_vectors_in_the_plane_percent": [1.67, 1.86], "principal_strains_in_the_plane_percent": [1.64, 1.94], "strain_along_the_growth_percent": -1.38, "mean_bonds_A": {"Al–O": 1.942, "Al–O in tetrahedra": 1.794, "Ga–O in tetrahedra": 1.849}, "electronic_permittivity_r2scan": 3.27, "share_of_exact_exchange": 0.306, "orbitals_of_the_edges_r2scan": {"valence": {"O 2p": 0.98, "Al 3p": 0.006, "Ga 4p": 0.006}, "conduction": {"O 2s": 0.297, "O 2p": 0.069, "Al 3s": 0.231, "Al 3p": 0.006, "Ga 4s": 0.377, "Ga 4p": 0.019}}, "gap_eV": {"r²SCAN": 3.981, "HSE06": 5.116, "dielectric-dependent hybrid": 6.448, "that hybrid with spin–orbit coupling": 6.448}, "structure_before_relaxing_A": {"symbols": ["O", "O", "O", "O", "O", "O", "O", "O", "O", "O", "O", "O", "Al", "Al", "Al", "Al", "Al", "Ga", "Ga", "Ga"], "cell": [[5.785, 0.0, 0.0], [-2.9179, 11.843862, 0.0], [0.0, 0.0, 2.926644]], "positions": [[0.154896, 1.954237, 0.0], [2.752158, 2.048988, 0.0], [0.039466, 5.874555, 0.0], [2.827633, 5.969306, 0.0], [0.114941, 9.794874, 0.0], [2.712203, 9.889625, 0.0], [4.286583, 0.047375, 1.463322], [1.573892, 3.872943, 1.463322], [4.171153, 3.967694, 1.463322], [-1.304054, 7.876168, 1.463322], [1.293208, 7.970919, 1.463322], [-1.419484, 11.796486, 1.463322], [2.976424, 4.026913, 0.0], [-0.109324, 7.816949, 0.0], [1.349626, 1.895018, 1.463322], [1.517474, 9.948844, 1.463322], [4.336464, 1.065948, 0.0], [-1.469364, 10.777914, 0.0], [-0.010414, 4.855983, 1.463322], [2.877514, 6.987878, 1.463322]]}, "structure_after_relaxing_A": {"symbols": ["O", "O", "O", "O", "O", "O", "O", "O", "O", "O", "O", "O", "Al", "Al", "Al", "Al", "Al", "Ga", "Ga", "Ga"], "cell": [[5.785, 0.0, 0.0], [-2.9179, 11.843862, 0.0], [0.0, 0.0, 2.917321]], "positions": [[0.160768, 1.87484, 0.0], [2.783615, 2.045661, 0.0], [0.048832, 5.939894, -0.0], [2.823678, 5.892311, 0.0], [0.127642, 9.784902, 0.0], [2.651423, 9.945365, -0.0], [4.286815, 0.067855, 1.45866], [1.577637, 3.812955, 1.45866], [4.13276, 3.981685, 1.45866], [-1.259807, 7.865062, 1.45866], [1.288203, 8.013937, 1.45866], [-1.404596, 11.851659, 1.45866], [2.948819, 4.004038, 0.0], [-0.064225, 7.817815, -0.0], [1.368285, 1.86803, 1.45866], [1.472939, 10.001293, 1.45866], [4.342061, 1.076042, -0.0], [-1.485521, 10.759652, 0.0], [-0.016827, 4.832728, 1.45866], [2.888495, 7.002894, 1.45866]]}}], "superlattice": {"thicknesses_A": {"β-Al₀.₅Ga₁.₅O₃": 10.5, "β-Al₁.₂₅Ga₀.₇₅O₃": 10.2}, "atoms_held": [2, 5, 9, 12, 16, 19, 22, 25, 29, 32, 36, 39, 44, 47, 50, 53, 58, 61, 64, 67, 71, 74, 78, 81, 85, 88, 93, 96, 100, 103, 107, 110, 113, 116, 121, 124, 127, 130, 135, 138], "structure_before_relaxing_A": {"symbols": ["O", "O", "O", "O", "O", "O", "O", "O", "O", "O", "O", "O", "O", "O", "O", "O", "O", "O", "O", "O", "O", "O", "O", "O", "O", "O", "O", "O", "O", "O", "O", "O", "O", "O", "O", "O", "O", "O", "O", "O", "O", "O", "Al", "Al", "Al", "Al", "Al", "Al", "Al", "Ga", "Ga", "Ga", "Ga", "Ga", "Ga", "Ga", "Ga", "Ga", "Ga", "Ga", "Ga", "Ga", "Ga", "Ga", "Ga", "Ga", "Ga", "Ga", "Ga", "Ga", "O", "O", "O", "O", "O", "O", "O", "O", "O", "O", "O", "O", "O", "O", "O", "O", "O", "O", "O", "O", "O", "O", "O", "O", "O", "O", "O", "O", "O", "O", "O", "O", "O", "O", "O", "O", "O", "O", "O", "O", "O", "O", "Al", "Al", "Al", "Al", "Al", "Al", "Al", "Al", "Al", "Al", "Al", "Al", "Al", "Al", "Al", "Al", "Al", "Ga", "Ga", "Ga", "Ga", "Ga", "Ga", "Ga", "Ga", "Ga", "Ga", "Ga"], "cell": [[5.785, 0.0, 0.0], [-2.9179, 11.843862, 0.0], [0.0, 0.0, 20.672236]], "positions": [[0.152193, 1.979508, 0.0], [0.152193, 1.979508, 2.989032], [0.152193, 1.979508, 5.978064], [0.152193, 1.979508, 8.967096], [2.778558, 2.12522, 2.989032], [2.778558, 2.12522, 5.978064], [2.778558, 2.12522, 8.967096], [0.030996, 5.92335, 0.0], [0.030996, 5.92335, 2.989032], [0.030996, 5.92335, 5.978064], [0.030996, 5.92335, 8.967096], [2.836104, 5.920512, 2.989032], [2.836104, 5.920512, 5.978064], [2.836104, 5.920512, 8.967096], [0.088542, 9.718642, 0.0], [0.088542, 9.718642, 2.989032], [0.088542, 9.718642, 5.978064], [0.088542, 9.718642, 8.967096], [2.714907, 9.864354, 2.989032], [2.714907, 9.864354, 5.978064], [2.714907, 9.864354, 8.967096], [4.281915, 0.030832, 1.494516], [4.281915, 0.030832, 4.483548], [4.281915, 0.030832, 7.47258], [1.605252, 3.912021, 1.494516], [1.605252, 3.912021, 4.483548], [1.605252, 3.912021, 7.47258], [1.605252, 3.912021, 10.461612], [4.128713, 4.018501, 1.494516], [4.128713, 4.018501, 4.483548], [4.128713, 4.018501, 7.47258], [-1.261614, 7.825361, 1.494516], [-1.261614, 7.825361, 4.483548], [-1.261614, 7.825361, 7.47258], [-1.261614, 7.825361, 10.461612], [1.261847, 7.931841, 1.494516], [1.261847, 7.931841, 4.483548], [1.261847, 7.931841, 7.47258], [-1.414815, 11.81303, 1.494516], [-1.414815, 11.81303, 4.483548], [-1.414815, 11.81303, 7.47258], [-1.414815, 11.81303, 10.461612], [2.965813, 4.067209, 0.0], [2.965813, 4.067209, 2.989032], [2.965813, 4.067209, 5.978064], [2.965813, 4.067209, 8.967096], [-0.098713, 7.776653, 2.989032], [-0.098713, 7.776653, 5.978064], [-0.098713, 7.776653, 8.967096], [1.376151, 1.913917, 1.494516], [1.376151, 1.913917, 4.483548], [1.376151, 1.913917, 7.47258], [1.490949, 9.929945, 1.494516], [1.490949, 9.929945, 4.483548], [1.490949, 9.929945, 7.47258], [1.490949, 9.929945, 10.461612], [4.333985, 1.092987, 0.0], [4.333985, 1.092987, 2.989032], [4.333985, 1.092987, 5.978064], [4.333985, 1.092987, 8.967096], [-1.466885, 10.750875, 2.989032], [-1.466885, 10.750875, 5.978064], [-1.466885, 10.750875, 8.967096], [-0.019395, 4.859191, 1.494516], [-0.019395, 4.859191, 4.483548], [-0.019395, 4.859191, 7.47258], [2.886494, 6.98467, 1.494516], [2.886494, 6.98467, 4.483548], [2.886494, 6.98467, 7.47258], [2.886494, 6.98467, 10.461612], [0.160768, 1.87484, 11.920273], [0.160768, 1.87484, 14.837594], [0.160768, 1.87484, 17.754915], [2.783615, 2.045661, 11.920273], [2.783615, 2.045661, 14.837594], [2.783615, 2.045661, 17.754915], [2.783615, 2.045661, 0.0], [0.048832, 5.939894, 11.920273], [0.048832, 5.939894, 14.837594], [0.048832, 5.939894, 17.754915], [2.823678, 5.892311, 11.920273], [2.823678, 5.892311, 14.837594], [2.823678, 5.892311, 17.754915], [2.823678, 5.892311, 0.0], [0.127642, 9.784902, 11.920273], [0.127642, 9.784902, 14.837594], [0.127642, 9.784902, 17.754915], [2.651423, 9.945365, 11.920273], [2.651423, 9.945365, 14.837594], [2.651423, 9.945365, 17.754915], [2.651423, 9.945365, 0.0], [4.286815, 0.067855, 10.461612], [4.286815, 0.067855, 13.378933], [4.286815, 0.067855, 16.296254], [4.286815, 0.067855, 19.213575], [1.577637, 3.812955, 13.378933], [1.577637, 3.812955, 16.296254], [1.577637, 3.812955, 19.213575], [4.13276, 3.981685, 10.461612], [4.13276, 3.981685, 13.378933], [4.13276, 3.981685, 16.296254], [4.13276, 3.981685, 19.213575], [-1.259807, 7.865062, 13.378933], [-1.259807, 7.865062, 16.296254], [-1.259807, 7.865062, 19.213575], [1.288203, 8.013937, 10.461612], [1.288203, 8.013937, 13.378933], [1.288203, 8.013937, 16.296254], [1.288203, 8.013937, 19.213575], [1.513304, 0.007797, 13.378933], [1.513304, 0.007797, 16.296254], [1.513304, 0.007797, 19.213575], [2.948819, 4.004038, 11.920273], [2.948819, 4.004038, 14.837594], [2.948819, 4.004038, 17.754915], [-0.064225, 7.817815, 11.920273], [-0.064225, 7.817815, 14.837594], [-0.064225, 7.817815, 17.754915], [-0.064225, 7.817815, 0.0], [1.368285, 1.86803, 10.461612], [1.368285, 1.86803, 13.378933], [1.368285, 1.86803, 16.296254], [1.368285, 1.86803, 19.213575], [1.472939, 10.001293, 13.378933], [1.472939, 10.001293, 16.296254], [1.472939, 10.001293, 19.213575], [4.342061, 1.076042, 11.920273], [4.342061, 1.076042, 14.837594], [4.342061, 1.076042, 17.754915], [-1.485521, 10.759652, 11.920273], [-1.485521, 10.759652, 14.837594], [-1.485521, 10.759652, 17.754915], [-1.485521, 10.759652, 0.0], [-0.016827, 4.832728, 10.461612], [-0.016827, 4.832728, 13.378933], [-0.016827, 4.832728, 16.296254], [-0.016827, 4.832728, 19.213575], [2.888495, 7.002894, 13.378933], [2.888495, 7.002894, 16.296254], [2.888495, 7.002894, 19.213575]]}, "structure_after_relaxing_A": {"symbols": ["O", "O", "O", "O", "O", "O", "O", "O", "O", "O", "O", "O", "O", "O", "O", "O", "O", "O", "O", "O", "O", "O", "O", "O", "O", "O", "O", "O", "O", "O", "O", "O", "O", "O", "O", "O", "O", "O", "O", "O", "O", "O", "Al", "Al", "Al", "Al", "Al", "Al", "Al", "Ga", "Ga", "Ga", "Ga", "Ga", "Ga", "Ga", "Ga", "Ga", "Ga", "Ga", "Ga", "Ga", "Ga", "Ga", "Ga", "Ga", "Ga", "Ga", "Ga", "Ga", "O", "O", "O", "O", "O", "O", "O", "O", "O", "O", "O", "O", "O", "O", "O", "O", "O", "O", "O", "O", "O", "O", "O", "O", "O", "O", "O", "O", "O", "O", "O", "O", "O", "O", "O", "O", "O", "O", "O", "O", "O", "O", "Al", "Al", "Al", "Al", "Al", "Al", "Al", "Al", "Al", "Al", "Al", "Al", "Al", "Al", "Al", "Al", "Al", "Ga", "Ga", "Ga", "Ga", "Ga", "Ga", "Ga", "Ga", "Ga", "Ga", "Ga"], "cell": [[5.785, 0.0, 0.0], [-2.9179, 11.843862, 0.0], [0.0, 0.0, 20.672236]], "positions": [[0.17574, 1.951368, -0.044039], [0.150818, 1.981498, 2.985919], [0.152193, 1.979508, 5.978064], [0.188462, 1.960988, 9.02189], [2.77396, 2.122768, 2.990597], [2.778558, 2.12522, 5.978064], [2.759854, 2.110093, 8.999396], [0.039363, 5.933341, 0.024577], [0.032013, 5.930031, 2.993435], [0.030996, 5.92335, 5.978064], [0.035209, 5.924381, 8.956063], [2.836007, 5.91714, 2.992549], [2.836104, 5.920512, 5.978064], [2.829398, 5.905814, 8.954786], [0.109291, 9.753352, -0.030063], [0.093119, 9.721331, 2.989456], [0.088542, 9.718642, 5.978064], [0.093905, 9.739166, 8.963429], [2.713579, 9.862426, 2.984189], [2.714907, 9.864354, 5.978064], [2.719793, 9.891141, 8.970537], [4.2848, 0.042981, 1.489232], [4.281915, 0.030832, 4.483548], [4.291012, 0.049025, 7.487997], [1.601646, 3.902141, 1.498532], [1.605252, 3.912021, 4.483548], [1.603079, 3.905827, 7.473398], [1.584632, 3.839738, 10.457207], [4.131013, 4.004634, 1.507724], [4.128713, 4.018501, 4.483548], [4.13076, 4.003933, 7.468662], [-1.261775, 7.845142, 1.501427], [-1.261614, 7.825361, 4.483548], [-1.262005, 7.827875, 7.469548], [-1.262448, 7.844134, 10.437511], [1.267831, 7.946868, 1.494463], [1.261847, 7.931841, 4.483548], [1.264465, 7.938987, 7.473444], [-1.419126, 11.805441, 1.511101], [-1.414815, 11.81303, 4.483548], [-1.409471, 11.820745, 7.45841], [-1.404023, 11.862834, 10.428402], [2.955758, 4.043598, 0.027532], [2.962975, 4.058453, 2.995749], [2.965813, 4.067209, 5.978064], [2.957855, 4.044346, 8.954087], [-0.094795, 7.786051, 2.993807], [-0.098713, 7.776653, 5.978064], [-0.089614, 7.788105, 8.955842], [1.364514, 1.899842, 1.481557], [1.376151, 1.913917, 4.483548], [1.368697, 1.910627, 7.487466], [1.500054, 9.948582, 1.480871], [1.490949, 9.929945, 4.483548], [1.493395, 9.94577, 7.475627], [1.498427, 9.973944, 10.461982], [4.337826, 1.08741, -0.02143], [4.331192, 1.096767, 2.988004], [4.333985, 1.092987, 5.978064], [4.345196, 1.112751, 8.990053], [-1.465857, 10.744367, 2.998785], [-1.466885, 10.750875, 5.978064], [-1.459462, 10.775357, 8.95835], [-0.021157, 4.856547, 1.508798], [-0.019395, 4.859191, 4.483548], [-0.022078, 4.855659, 7.466817], [2.890685, 6.988264, 1.50623], [2.886494, 6.98467, 4.483548], [2.885945, 6.985422, 7.470072], [2.889846, 6.986267, 10.435354], [0.173009, 1.888362, 11.921561], [0.160768, 1.87484, 14.837594], [0.161985, 1.879594, 17.749947], [2.789391, 2.059031, 11.908928], [2.783615, 2.045661, 14.837594], [2.787033, 2.050492, 17.760136], [2.758872, 2.10198, -0.020355], [0.042171, 5.928454, 11.906304], [0.048832, 5.939894, 14.837594], [0.046335, 5.935906, 17.757964], [2.825129, 5.895924, 11.909988], [2.823678, 5.892311, 14.837594], [2.825473, 5.899243, 17.758946], [2.829954, 5.910284, 0.023081], [0.108102, 9.763683, 11.958564], [0.127642, 9.784902, 14.837594], [0.12353, 9.776852, 17.750141], [2.695173, 9.919275, 11.977302], [2.651423, 9.945365, 14.837594], [2.661066, 9.931118, 17.742788], [2.684305, 9.910066, -0.050628], [4.290605, 0.076895, 10.50546], [4.290307, 0.072242, 13.380011], [4.286815, 0.067855, 16.296254], [4.282208, 0.018978, 19.153934], [1.579278, 3.81579, 13.379529], [1.577637, 3.812955, 16.296254], [1.582677, 3.838356, 19.20392], [4.1282, 4.000645, 10.430285], [4.132197, 3.980053, 13.370687], [4.13276, 3.981685, 16.296254], [4.129092, 3.998768, 19.228411], [-1.258451, 7.846524, 13.378934], [-1.259807, 7.865062, 16.296254], [-1.257311, 7.847386, 19.220997], [1.269945, 7.952853, 10.442187], [1.285691, 8.005254, 13.379688], [1.288203, 8.013937, 16.296254], [1.284872, 8.000304, 19.214147], [1.52149, 0.01988, 13.378906], [1.513304, 0.007797, 16.296254], [1.513018, 0.022555, 19.23057], [2.951372, 4.021493, 11.90389], [2.948819, 4.004038, 14.837594], [2.949688, 4.021161, 17.762033], [-0.077972, 7.799882, 11.912452], [-0.064225, 7.817815, 14.837594], [-0.069094, 7.809466, 17.755981], [-0.081741, 7.798135, 0.020177], [1.388966, 1.899315, 10.473055], [1.371716, 1.878189, 13.385943], [1.368285, 1.86803, 16.296254], [1.384859, 1.893396, 19.18957], [1.471285, 9.993013, 13.391242], [1.472939, 10.001293, 16.296254], [1.47208, 9.967331, 19.193524], [4.352031, 1.101551, 11.939912], [4.342061, 1.076042, 14.837594], [4.344961, 1.080426, 17.741508], [-1.469534, 10.783074, 11.910388], [-1.485521, 10.759652, 14.837594], [-1.484321, 10.766255, 17.766252], [-1.473085, 10.757505, 0.011472], [-0.015607, 4.837252, 10.431966], [-0.01731, 4.835341, 13.374053], [-0.016827, 4.832728, 16.296254], [-0.016707, 4.839181, 19.227241], [2.885224, 7.001286, 13.374833], [2.888495, 7.002894, 16.296254], [2.887517, 7.004372, 19.223773]]}}, "run_times": ["r²SCAN relaxation of a strained layer in the DFT code, 2 runs (20 atoms): 42 to 49 s each on 16 vCPUs (Intel Xeon).", "r²SCAN bands and permittivity of a strained layer in the DFT code, 2 runs (20 atoms): 95 to 103 s each on 16 vCPUs (AMD EPYC, Intel Xeon).", "r²SCAN, HSE06, dielectric-dependent hybrid and spin–orbit levels of a strained layer in the DFT code, 2 runs (20 atoms): 111 to 129 s each on 16 vCPUs (AMD EPYC, Intel Xeon).", "r²SCAN relaxation of the superlattice (140 atoms): 124 s on 16 vCPUs (Intel Xeon)."]}